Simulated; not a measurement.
{"formula": "Ba4LaTiNb3O15", "space_group": "P3m1", "property": "point defect", "of": {"defect": "Ti vacancy"}, "method": {"name": "r²SCAN supercell at one k-point, searched from several starting structures in PBEsol, corrected for its size, and set against HSE06's band edges", "program": "VASP 6.6.1, with our DFT code for the band edges and the permittivity, and pydefect 0.10.1 for the correction"}, "notes": ["Charges from +4 to −4 were calculated, in a supercell of 72 atoms whose images lie 9.9 Å apart. There, at one mean-value k-point, away from Γ, VASP relaxed 63 defect structures with PBEsol, and then, with r²SCAN, the best at each charge that the defect held. A relaxation stops, often at its first step in the second functional, once it is predicted to gain under 4 meV more in the first or 8 meV in the second, and that gain is counted. One that runs out of steps may have up to 50 meV left. The size correction (after Kumagai and Oba) uses a static permittivity taken as 28 to over 200 by axis. In our DFT code's perturbation theory with r²SCAN a polar vibration is imaginary, at 74i cm⁻¹, so the crystal has no static permittivity of its own, and that vibration is taken as real and very soft.", "At a charge of −2 or above, the vacancy's holes can bond the anions around it in many ways. So further starting structures brought those anions together, or moved one towards the empty site. The most promising new structures, if any, were also relaxed in r²SCAN, and count where it finds them clearly lower. A still lower one isn't ruled out.", "Each charge's spin was chosen at a k-point that splits degenerate levels, and in PBEsol unless another came close there, so a higher one may be the true one. Only the nearest neighbours are listed, so longer bonds may be left out.", "The remaining notes are on the crystal's structure and ground state.", "In a wide-gap oxide of Ti, V, Nb, Ta, Mo or W, the gap in r²SCAN is typically 0 to 15% below the measured edge of absorption, by our tests."], "caution": "Some of these results are doubtful; see the notes after them.", "values": {"stable_charges": null, "transition_levels": null, "formation_energy_with_fermi_level_at_valence_band_top_eV": null, "formation_energy_with_fermi_level_in_mid_gap_eV": null}, "structure": {"cell": {"a": 5.74, "c": 11.68}, "sites": [["Ba", "1a", 0, 0, 0], ["Ba", "1a", 0, 0, 0.3691], ["Ba", "1b", "1/3", "2/3", 0.1486], ["Ba", "1c", "2/3", "1/3", 0.5771], ["La", "1b", "1/3", "2/3", 0.7879], ["Ti", "1a", 0, 0, 0.6806], ["Nb", "1b", "1/3", "2/3", 0.4761], ["Nb", "1c", "2/3", "1/3", 0.259], ["Nb", "1c", "2/3", "1/3", 0.8844], ["O", "3d", 0.1695, 0.8305, 0.5827], ["O", "3d", 0.4967, 0.5033, 0.9532], ["O", "3d", 0.4977, 0.5023, 0.3844], ["O", "3d", 0.8311, 0.1689, 0.1858], ["O", "3d", 0.8359, 0.1641, 0.7691]], "relaxed_in": "r²SCAN", "starting_structure": "a calculated one from the Materials Project"}, "ground_state": {"method": "r²SCAN", "program": "our DFT code", "energy_above_hull_meV_per_atom": 15, "magnetic_order": "none"}, "notes_on_the_results": {"notes": ["By its imaginary polar vibration the perfect crystal would distort at 0 K, and these numbers are for the undistorted form.", "The band edges are HSE06's, by our DFT code, 4.1 eV apart. Aligned by the mean electrostatic potential, HSE06's valence-band top lies 0.72 eV below r²SCAN's, and its conduction-band bottom 0.34 eV above r²SCAN's, whose gap is 3.03 eV with the supercell's settings. Unless it is said below, a deep level stays put while those edges move, so its depth changes by that edge's shift.", "The defect's levels aren't settled, since the perfect crystal itself gains by the distortion that the defect sets off.", "What follows is what came out all the same, and none of it is settled. Started from the distortion around one of the defect's states, the perfect supercell falls by 0.23 eV in PBEsol, and each state's energy may hold a gain of that kind. As the Fermi level rises through the gap, the defect's charge goes from +4 to −4. (+4/−4) lies 1.31 eV above the valence-band top and 2.79 eV below the conduction-band bottom. It takes more than one electron at once (negative U), and there the charge +3 lies 0.14 eV higher, +2 lies 0.33 eV higher, +1 lies 0.18 eV higher, 0 lies 0.19 eV higher, −1 lies 0.30 eV higher, −2 lies 0.47 eV higher and −3 lies 0.47 eV higher.", "At a charge of −4, its 6 nearest O (at first 1.93 to 2.04 Å away) move about 0.25 Å outwards. At a charge of +4, with two unpaired electrons and 84% of the atoms' spin on five O, one O atom nearby moves 1.7 Å, and then has 1 O at 1.38 Å, while 2 other O atoms move 1.1 to 1.6 Å, and 6 atoms have between them formed 3 O–O bonds of 1.35 to 1.41 Å.", "At a charge of 0 it can rearrange, but the best such structure that was found misses being stable by 0.19 eV where it comes nearest: one O atom nearby moves 1.6 Å, and then has 2 O at 1.48 Å.", "Formation energy, not settled: 1.85 eV with the Fermi level in mid-gap (−0.41 eV at the valence-band top and −6.33 eV at the conduction-band bottom), under the conditions of growth that favour the defect most, with a chemical potential, counted from the element at 0 K, of −8.41 eV for Ti, in equilibrium with O₂ gas at 1000 K and 1 bar, solid La₂TiO₅ from the Materials Project and solid La₂Ti₂O₇ from the Materials Project. Under the conditions that favour it least, it costs 5.15 eV more. Where the energy is below zero, the defect would form until it had moved the Fermi level. These energies put the crystal 15 meV per atom above its competing phases of other formulas, which is within the functional's error, so it is taken as level with them, which narrows the chemical potentials' range or fixes them.", "At a charge of +4 the defect can capture an electron from the conduction-band bottom, which frees 2.65 eV. Its luminescence isn't settled, since its levels aren't, so these numbers are only for information. The atoms then rearrange, by 16.7 amu^½ Å in mass-weighted distance, and give 1.38 eV to phonons, so the emission peaks at 1.27 eV. Of that relaxation, 0.19 eV is the correction for the cell's size, mostly for the ions' polarisation beyond it. The motion and its forces are only those within the cell. An atom moves by 1.5 Å or more, so that distance is too long if a like site lies nearer. By the forces that set off that motion, the phonons' mean energy is 51 meV, and so the Huang–Rhys factor is 27. That makes the band 0.62 eV wide at half its height in the cold, and 0.72 eV at 300 K. The two states' parabolas cross 0.29 eV up, which is the classical barrier to capture without light. Any error in HSE06's gap passes into these energies. This capture is at the level (+4/+3), 1.44 eV above the valence-band top and 2.65 eV below the conduction-band bottom. That isn't among the levels above, since the state at a charge of +3 misses being stable by 0.14 eV where it comes nearest. In that state, with one unpaired electron and 86% of the atoms' spin on two O, one O atom nearby moves 1.5 Å, and then has 2 O at 1.43 to 1.47 Å, while one other O atom moves 1.0 Å, and 5 atoms have between them formed 3 O–O bonds of 1.35 to 1.47 Å.", "The remaining notes are on the crystal's structure and ground state.", "Learned potentials relaxed some other structures of this formula and put them higher, and DFT didn't calculate them, so one may still be lower."], "on_the_method": {"known_error": "This sort of defect wasn't checked systematically, but donors' levels deeper than 0.1 eV were 0.4 eV from measured ones on average, and anion vacancies' 0.6 eV; formation energies were 0.5 eV off for Schottky and Frenkel pairs, nearly all in halides, and a like calculation of neutral oxygen vacancies was 0.8 eV off."}}, "run_times": {"this_property": ["Our DFT code, r²SCAN single point (24 atoms, 36 k-points): 16 s on 4 vCPUs (Intel Xeon 6975P-C).", "Our DFT code, HSE06 single point with band energies (24 atoms, 36 k-points, bands at 1 k-point): 87 s on 16 vCPUs (AMD EPYC).", "Our DFT code, r²SCAN single point with band energies (24 atoms, 75 k-points, bands at 4 k-points): 37 s on 4 vCPUs (Intel Xeon).", "Our DFT code, r²SCAN DFPT Γ-point phonons, permittivity and Born charges with their ground state (24 atoms, 36 k-points, further k-points of its own for the field's response): 1.8 min on 16 vCPUs (Intel Xeon).", "pydefect, finite-size charge corrections, 63 runs: 2 to 4 s each on 4 vCPUs, summing to 2.8 min.", "Its runs, timed or not, include those on the perfect crystal, and any on an element, but not those behind its hull of competing phases."]}}